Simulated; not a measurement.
{"formula": "La2SnSi2", "space_group": "P4/mbm", "property": "band gap", "method": {"name": "HSE06, without phonons or spin–orbit coupling", "program": "dft", "known_error": "In our tests HSE06 closed several narrow gaps, of up to 0.3 eV, and an optical one of 0.75 eV. A zero can also be false where the real crystal has a lower symmetry."}, "caution": "The crystal's structure or ground state is in some doubt; see the notes after the results.", "structure": {"cell": {"a": 7.554, "c": 4.499}, "sites": [["La", "4g", 0.1816, 0.6816, 0], ["Sn", "2b", 0, 0, 0.5], ["Si", "4h", 0.3893, 0.8893, 0.5]], "relaxed_in": "r²SCAN", "starting_structure": "a calculated one, made by putting other elements into a structure from the Materials Project or the Crystallography Open Database and relaxing it with the learned potential PET-OMat"}, "values": {"band_gap_eV": 0.0, "band_gap_with_spin_orbit_eV": null}, "ground_state": {"method": "r²SCAN", "program": "dft", "energy_above_hull_meV_per_atom": 41, "band_gap_eV": 0.0, "band_gap_with_spin_orbit_eV": 0.0, "magnetic_order": "none"}, "notes_on_the_results": {"notes": ["HSE06 with spin–orbit coupling wasn't run, since so plain a metal would have no gap with it either.", "The remaining notes are on the crystal's structure and ground state.", "Another structure of this formula, one from Alexandria in space group Cmmm, lies 32 meV per atom below the crystal."]}, "run_times": {"this_property": ["HSE06 single point with band energies (10 atoms, 54 k-points, bands at 7 k-points): 19 s on 16 vCPUs (AMD EPYC)."]}}